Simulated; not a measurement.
{"formula": "(NH4)2MoCl6", "space_group": "C2/m", "property": "effective masses", "method": {"name": "r²SCAN+U+rVV10 without spin–orbit coupling or phonons, as the bare bands' conductivity masses, averaged over each edge's carriers at 300 K", "program": "The DFT code and BoltzTraP2 26.3.1", "known_error": "We have no test on magnets or on crystals of molecules or on bands as narrow as its holes', whose masses depend strongly on the functional and the U, and whose real carriers often hop as small polarons."}, "notes": ["A carrier's mass is the harmonic mean over directions.", "The distance to the next band is the least at one k-point, among the states within 0.1 eV of the edge.", "The moments are held in their order, which a real crystal may have lost at 300 K. Another order, even of nearly the same energy, can halve or double a heavy mass.", "Values are capped at 50 mₑ. A heavier mass is only rough, and the interpolation's noise can make it far too light.", "These masses can depend strongly on the U, and with the same U two codes differed by a quarter in one of our tests. Real carriers in such a crystal may hop as small polarons, which are left out.", "The remaining notes are on the crystal's structure and ground state.", "r²SCAN+U+rVV10 can choose the wrong magnetic order, or give one to a crystal that really has none.", "With a U, an order of the d orbitals can distort a crystal far more than it really does."], "caution": "The crystal's structure or ground state is in some doubt; see the notes after the results.", "structure": {"cell": {"a": 12.286, "b": 6.831, "c": 6.82, "beta": 123.71}, "sites": [["N", "4i", 0.2473, 0, 0.7463], ["H", "4i", 0.2649, 0, 0.6151], ["H", "4i", 0.3337, 0, 0.9089], ["H", "8j", 0.1949, 0.1228, 0.7305], ["Mo", "2a", 0, 0, 0], ["Cl", "4i", 0.2384, 0, 0.2501], ["Cl", "8j", 0.0055, 0.2463, 0.7597]], "relaxed_in": "r²SCAN+U+rVV10 (U = 2.7 eV on Mo)", "starting_structure": "a calculated one, made by putting other elements into a structure from the Materials Project or the Crystallography Open Database and relaxing it with the learned potential PET-OMat"}, "values": {"electron_mass_mₑ": 1.6, "electron_masses_by_direction_mₑ": {"along b": 1.1, "along c": 1.1, "normal to the bc plane": "over 50"}, "electron_density_of_states_mass_mₑ": 2.6, "effective_density_of_conduction_states_at_300_K_per_cm3": 1e+20, "distance_to_the_next_conduction_band_of_its_spin_eV": 1.15, "hole_mass_mₑ": 12, "hole_masses_by_direction_mₑ": {"at 2° from the normal to the bc plane": 10, "along b": 12, "at 2° from c": 12}, "hole_density_of_states_mass_mₑ": 11, "effective_density_of_valence_states_at_300_K_per_cm3": 9.4e+20, "distance_to_the_next_valence_band_of_its_spin_eV": 0.0}, "ground_state": {"method": "r²SCAN+U+rVV10", "program": "dft", "energy_above_hull_meV_per_atom": 0, "magnetic_order": "antiferromagnetic"}, "notes_on_the_results": {"notes": ["Electrons: 1.05 mₑ along b, 1.11 along c and 8100 normal to the bc plane, with a harmonic mean of 1.62. Their density-of-states mass, with all bands and valleys, is 2.57 mₑ. At the edge's own wavevector, the next band of its spin lies 1.16 eV higher. Among the states within 0.1 eV of the edge, that vertical distance falls to about 1.15 eV.", "The magnetic cell is twice as large as the crystal's primitive cell. That folds the bands, so the next band can be the same one, brought from another wavevector.", "The remaining notes are on the crystal's structure and ground state.", "The crystal's relaxation began in space group Fm-3m with 17 atoms in the primitive cell, and didn't keep that symmetry.", "The gap in r²SCAN+U+rVV10 may be too narrow, but a U on Mo or W can also open a gap in a crystal that is really a metal."]}, "run_times": {"this_property": ["r²SCAN+U+rVV10 single point with band energies, 5 runs (34 atoms, 90 k-points, spin-polarised): from 24 s (bands at 39 k-points) to 94 s (bands at 320 k-points) on 16 vCPUs (Intel Xeon), summing to 4.9 min.", "BoltzTraP2, band interpolation and Boltzmann transport (34 atoms, 14 bands, 529 irreducible k-points): 9 s on 4 vCPUs (Intel Xeon).", "Together these used 80 vCPU-minutes."]}}